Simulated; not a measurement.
{"formula": "HfZr5In6", "space_group": "Immm", "property": "relaxed structure and formation energy", "method": {"name": "r²SCAN", "program": "dft", "known_error": "On alloys and other crystals with few anions or none in our tests, it missed measured formation enthalpies by 0.05 eV per atom and volumes by 1.5% on average. Its competing phases and elements may have used any of our builds. Put on one zero, their energies agreed within 0.13 meV per atom in nine of ten, but about one magnetic run in fifty ended in another state."}, "notes": ["A learned potential took the relaxation's first steps, and DFT finished it. No distortion of lower symmetry was looked for, except any that an order of spins or orbitals brings, so the crystal may be unstable against one.", "The values with spin–orbit coupling rest on a further run, with no atom moved. All the others leave it out.", "The hull is built from a list of measured and predicted phases of these elements, in the same method. Most of those were relaxed by a learned potential and then loosely by DFT, which in a few left the potential's cell as it was.", "In our tests the cohesive energies of 22 transition metals missed by 0.4 eV per atom on average, and a compound carries its elements' errors in proportion.", "The states at the Fermi level are averaged over about 0.1 eV.", "A label such as Zr1 counts that element's sites, in the structure's order.", "The formation energy is relative to hcp Hf, ω-Zr (lower in r²SCAN than its usual form) and tetragonal In.", "Our list of phases has no other structure of this formula, so none was compared."], "structure": {"cell": {"a": 4.438, "b": 8.862, "c": 13.323}, "sites": [["Hf", "2a", 0, 0, 0], ["Zr", "2d", 0.5, 0, 0.5], ["Zr", "4i", 0, 0, 0.3331], ["Zr", "4j", 0.5, 0, 0.1651], ["In", "4h", 0, 0.25, 0.5], ["In", "8l", 0, 0.25, 0.1664]], "relaxed_in": "r²SCAN", "before_relaxation": {"source": "a calculated one from the Alexandria database", "space_group": "Immm", "cell": {"a": 4.458, "b": 8.882, "c": 13.383}, "sites": [["Hf", "2a", 0, 0, 0], ["Zr", "2d", 0.5, 0, 0.5], ["Zr", "4i", 0, 0, 0.333], ["Zr", "4j", 0.5, 0, 0.165], ["In", "4h", 0, 0.2499, 0.5], ["In", "8l", 0, 0.2501, 0.1664]]}}, "values": {"formation_energy_eV_per_atom": -0.406, "energy_above_hull_meV_per_atom": 0, "cohesive_energy_eV_per_atom": 4.51, "band_gap_eV": 0.0, "states_at_fermi_level_per_eV_per_atom": 0.59, "unenhanced_sommerfeld_coefficient_mJ_per_K2_per_mol_of_atoms": 1.4, "density_g_per_cm3": 8.39, "volume_Å3_per_atom": 21.83, "magnetic_order": "none", "formation_energy_with_spin_orbit_eV_per_atom": -0.41, "band_gap_with_spin_orbit_eV": 0.0, "states_at_fermi_level_with_spin_orbit_per_eV_per_atom": 0.6, "dimensions_of_bonding": 3, "is_polar": false, "nearest_neighbours_Å": {"Hf–Zr": 3.12, "Zr–In": 3.12, "Hf–In": 3.13}, "neighbours": {"Hf": "4 Zr at 3.12 Å and 8 In (4 at 3.13 and 4 at 3.14 Å) [cuboctahedron]", "Zr1": "8 In (4 at 3.13 and 4 at 3.14 Å) and 4 Zr at 3.14 Å [cuboctahedron]", "Zr2": "8 In at 3.14 Å and 4 Zr (2 at 3.14 and 2 at 3.15 Å) [cuboctahedron]", "Zr3": "8 In (2 at 3.12, 4 at 3.14 and 2 at 3.15 Å), 2 Hf at 3.12 Å and 2 Zr at 3.15 Å [cuboctahedron]", "In1": "6 Zr (2 at 3.12 and 4 at 3.14 Å), 2 Hf at 3.14 Å and 4 In at 3.14 Å [cuboctahedron]", "In2": "1 Hf at 3.13 Å, 7 Zr (1 at 3.13, 5 at 3.14 and 1 at 3.15 Å) and 4 In (2 at 3.14 and 2 at 3.15 Å) [cuboctahedron]"}, "lowest_mixture_of_other_formulas": [{"formula": "ZrIn", "space_group": "P4/mmm", "share_of_atoms": 0.833, "formation_energy_eV_per_atom": -0.434, "structure_is_from": "the Materials Project"}, {"formula": "HfIn", "space_group": "P4/mmm", "share_of_atoms": 0.167, "formation_energy_eV_per_atom": -0.257, "structure_is_by_analogy": true}], "energy_above_that_mixture_meV_per_atom": -1}, "notes_on_the_results": {"notes": ["The relaxed crystal is itself among the listed phases, one from Alexandria.", "No lower state came from starting with parallel or opposed spins."]}, "run_times": {"relaxation_and_ground_state": ["The learned potential PET-MAD, first guess at the structure, which DFT may not use (12 atoms): 11 s on 4 vCPUs (Intel Xeon).", "r²SCAN single point, 10 runs (12 atoms): from 14 s (135 k-points, light settings) to 39 s (135 k-points, spin-polarised, light settings) on 4 vCPUs (AMD EPYC), summing to 4.0 min.", "r²SCAN single point, 2 runs: 11 s (12 atoms, 400 k-points) and 21 s (24 atoms, 72 k-points, spin-polarised, light settings) on 16 vCPUs (AMD EPYC).", "r²SCAN relaxation (12 atoms, 144 k-points, 4 steps): 10 s on 16 vCPUs (AMD EPYC).", "r²SCAN single point with band energies (12 atoms, 189 k-points, bands at 161 k-points): 21 s on 16 vCPUs (AMD EPYC).", "r²SCAN single point with density of states (12 atoms, 128 k-points, 1,024-point k-mesh for the density of states): 16 s on 16 vCPUs (AMD EPYC).", "r²SCAN+SOC single point with density of states (12 atoms, 128 k-points, 1,024-point k-mesh for the density of states): 53 s on 16 vCPUs (AMD EPYC).", "Together these used 52 vCPU-minutes."]}}